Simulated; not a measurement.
{"formula": "Bi2CuPtO6", "space_group": "P2_1/c", "property": "Bader charges", "method": {"name": "r²SCAN+U (U = 3 eV on Cu), with Bader's analysis of the density", "program": "our DFT code", "known_error": "In our tests on over 100 crystals, our DFT code's and VASP's mean charges of an element differed by 0.01 e in the median, and by about 0.3 e at most, in perchlorates, where our DFT code's match a calculation with all the electrons."}, "notes": ["A Bader charge is not an oxidation state: in a salt it's usually smaller, and in an alloy it also counts how the atoms share the space.", "Our own script averages the atoms' charges, and gives any maximum of the density on a bond between two like atoms of a non-metal or metalloid to those atoms.", "The values leave out spin–orbit coupling.", "The remaining notes are on the crystal's structure and ground state.", "In our tests on ten oxides and oxychlorides of divalent Cu, the gap in r²SCAN with a U missed measured ones by 0.4 eV on average, and was from 1.0 too narrow to 0.4 too wide.", "r²SCAN+U can choose the wrong magnetic order, or give one to a crystal that really has none.", "Where Cu is beyond divalent, the gap and the moments can be false: r²SCAN with a U gave both to LaCuO₃, whose films are paramagnetic metals (Wang et al., arXiv:2504.07369, 2025)."], "caution": "The crystal's structure or ground state is in some doubt; see the notes after the results.", "values": {"mean_charges_e": {"Bi": 1.94, "Cu": 1.18, "Pt": 1.58, "O": -1.11}, "mean_basin_volumes_Å3": {"Bi": 18.1, "Cu": 10.0, "Pt": 12.6, "O": 11.9}}, "structure": {"cell": {"a": 5.449, "b": 5.436, "c": 10.265, "beta": 121.08}, "sites": [["Bi", "4e", 0.2185, 0.0544, 0.7146], ["Cu", "2a", 0, 0, 0], ["Pt", "2d", 0.5, 0, 0.5], ["O", "4e", 0.1846, 0.6889, 0.004], ["O", "4e", 0.1931, 0.0558, 0.281], ["O", "4e", 0.3475, 0.219, 0.0705]], "relaxed_in": "r²SCAN+U (U = 3 eV on Cu)", "starting_structure": "a calculated one from the Alexandria database"}, "ground_state": {"method": "r²SCAN+U", "program": "our DFT code", "energy_above_hull_meV_per_atom": 71, "magnetic_order": "antiferromagnetic"}, "notes_on_the_results": {"notes": ["The remaining notes are on the crystal's structure and ground state.", "The ground state's band edges weren't searched for again with spin–orbit coupling, so its gap with that may be too wide."]}, "run_times": {"this_property": ["Our DFT code, r²SCAN+U single point with Bader charges (40 atoms, 80 k-points, spin-polarised): 2.2 min on 16 vCPUs (Intel Xeon)."]}}